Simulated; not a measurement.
{"formula": "PtCrSbO6", "space_group": "P4_2nm", "property": "band gap", "method": {"name": "HSE06, without phonons or spin–orbit coupling, but for the values that name the coupling", "program": "dft", "known_error": "In our tests on 44 magnetic insulators of 3d metals, HSE06 missed the measured gap, mostly an edge of absorption, by 0.7 eV on average, and was usually too wide."}, "notes": ["Whether the gap is direct is judged in the zone of the magnetic cell, which is twice as large as the crystal's primitive cell and folds its bands.", "Excitations within a partly filled d shell can absorb light far below this gap.", "That is with the moments along c, and is only an estimate, since a magnet's band edges may be other states in the two methods.", "The remaining notes are on the crystal's structure and ground state.", "r²SCAN+U can choose the wrong magnetic order, or give one to a crystal that really has none."], "values": {"band_gap_eV": 2.9, "gap_type": "indirect, but nearly direct", "least_direct_gap_eV": 2.93, "band_gap_with_spin_orbit_eV": 2.89, "sizes_of_the_largest_moments_within_atomic_spheres_μB": {"Cr": 2.44}}, "structure": {"cell": {"a": 4.579, "c": 9.303}, "sites": [["Pt", "2a", 0, 0, 0], ["Cr", "2a", 0, 0, 0.3335], ["Sb", "2a", 0, 0, 0.6657], ["O", "4c", 0.1924, 0.1924, 0.1694], ["O", "4c", 0.1917, 0.1917, 0.4995], ["O", "4c", 0.194, 0.194, 0.8314]], "relaxed_in": "r²SCAN+U (U = 1 eV on Cr)", "starting_structure": "a calculated one from the Alexandria database"}, "ground_state": {"method": "r²SCAN+U", "program": "dft", "energy_above_hull_meV_per_atom": 0, "band_gap_eV": 1.54, "band_gap_with_spin_orbit_eV": 1.53, "magnetic_order": "antiferromagnetic"}, "notes_on_the_results": {"notes": ["The gap with spin–orbit coupling is HSE06's, less the 0.01 eV that the coupling takes from the gap in r²SCAN+U on this structure."]}, "run_times": {"this_property": ["HSE06 single point with band energies (36 atoms, 32 k-points, bands at 6 k-points, spin-polarised): 1.8 min on 32 vCPUs (AMD EPYC)."]}}